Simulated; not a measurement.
{"formula": "CuMgGe2O6", "space_group": "C2/c", "property": "magnetic ground state among collinear orders", "method": {"name": "r²SCAN+U (U = 3 eV on Cu)", "program": "dft", "known_error": "It can choose the wrong order, or give one to a crystal that really has none, and on three antiferromagnets of divalent Cu in our tests, r²SCAN with a U made the strongest coupling 1.3 to 1.9 times the measured one. Its competing phases and elements may have used any of our builds. Put on one zero, their energies agreed within 0.13 meV per atom in nine of ten, but about one magnetic run in fifty ended in another state."}, "notes": ["The moments are spins alone, and a site's is that within a sphere whose radius is about 0.4 of its atom's shortest bond.", "A label such as O1 counts that element's sites, in the structure's order.", "In our tests on ten oxides and oxychlorides of divalent Cu, the gap in r²SCAN with a U missed measured ones by 0.4 eV on average, and was from 1.0 too narrow to 0.4 too wide."], "caution": "Some of these results are doubtful; see the notes after them.", "structure": {"cell": {"a": 9.659, "b": 9.165, "c": 5.101, "beta": 102.78}, "sites": [["Cu", "4e", 0, 0.0954, 0.25], ["Mg", "4e", 0, 0.7315, 0.25], ["Ge", "8f", 0.2003, 0.4062, 0.3028], ["O", "8f", 0.1135, 0.0959, 0.6181], ["O", "8f", 0.1194, 0.2619, 0.1209], ["O", "8f", 0.1415, 0.4314, 0.6101]], "relaxed_in": "r²SCAN+U (U = 3 eV on Cu)", "starting_structure": "a calculated one from the Alexandria database"}, "values": {"magnetic_order": "antiferromagnetic", "kind_of_order_is_decided_in_this_method": true, "net_moment_μB_per_formula_unit": 0.0, "site_moments_μB": {"Cu": [0.76, -0.76], "O1": [0.07, -0.07]}, "list_of_orders": [{"order": "the ground state's order (spins opposed in none of the Cu–Cu pairs at 3.09 Å, all at 5.69 Å and all at 6.66 Å)", "energy_meV_per_magnetic_atom": -2.3}, {"order": "spins opposed in half of the Cu–Cu pairs at 3.09 Å, all at 5.69 Å and half at 6.66 Å", "energy_meV_per_magnetic_atom": -2.0}, {"order": "spins opposed in all of the Cu–Cu pairs at 3.09 Å, all at 5.69 Å and none at 6.66 Å", "energy_meV_per_magnetic_atom": -1.9}, {"order": "spins opposed in none of the Cu–Cu pairs at 3.09 Å, half at 5.69 Å and half at 6.66 Å", "energy_meV_per_magnetic_atom": -1.2}, {"order": "parallel spins", "energy_meV_per_magnetic_atom": 0}]}, "ground_state": {"method": "r²SCAN+U", "program": "dft", "energy_above_hull_meV_per_atom": 36}, "notes_on_the_results": {"notes": ["By their coarse meshes of k-points, the list's energies can be several meV off.", "Spins are parallel out to 5.10 Å, and opposed in all of the Cu–Cu pairs at 5.69 Å and in all at 6.58 Å. The spins form alternating (100) layers, 4.7 Å apart.", "This is the lowest state found from 11 collinear starts. The list's distances and energies, per Cu, are from rougher runs with fewer k-points, on the structure relaxed from parallel spins. With the full k-points, and relaxed only where that promised a gain, this state lies 2.3 meV per Cu below parallel spins. Relaxing this order promised next to no gain, so its structure is the one to which the parallel start relaxed. The list leaves out further states, from −0.8 up.", "The electrons with a U may settle in several states, and this is the lowest that a search found in this cell."]}}